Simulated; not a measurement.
{"reaction": "BiH2(OEt) → BiH2 + OEt", "what": "Loss of OEt from ethoxodihydridobismuth as a radical, in the gas", "ligands": {"OEt": "ethoxo"}, "about": "Each species is calculated as one uncharged molecule in vacuum, in its lowest form found, whatever its form in a real solid, liquid or vapour. Molecules are chosen to fill series, and some have never been made.", "series": ["Loss of OEt from MH2(OEt) as a radical, in the gas", "Loss of X from BiH2X as a radical, in the gas", "Loss of OEt from Bi(OEt)Z2 as a radical, in the gas"], "method": {"program": "The DFT code, in Gaussian basis sets, with all electrons and scalar relativity (X2C).", "structures": "Shapes, conformers and spins were searched with the learned potential OrbMol-v2. The lowest few of each spin were then relaxed in PBE0-D3(BJ), which also gave the harmonic vibrations. That used x2c-TZVPPall on C and H, and the energies' basis on other atoms.", "energies": "Single points on those structures, each with a search for lower electronic states, in x2c-TZVPPall (quadruple zeta from K on) with added diffuse functions, and with no counterpoise correction. Open shells are unrestricted, and so is a singlet where that lowers it. Each species has the spin that is lowest in ωB97M-V, which is the main method. ωB97M(2) is a double hybrid.", "CCSD(T)": "On restricted Hartree–Fock orbitals, in x2c-TZVPPall, plus MP2's change on going to x2c-QZVPPall with added diffuse functions. Hf to Hg instead have cc-pwCVTZ-PP and cc-pwCVQZ-PP, with core potentials. The valence is correlated, with any shells just under it, and the rest is frozen. It isn't extrapolated to a complete basis.", "thermal_terms": "An ideal gas at 1 bar, of rigid rotors with PBE0-D3(BJ)'s unscaled harmonic vibrations. The entropy of modes under about 100 cm⁻¹ is damped by Grimme's formula. Only one conformer counts, so entropies and free energies of floppy molecules are rough. All the methods share these terms, and the spin–orbit shift.", "charges_and_bond_orders": "Intrinsic charges and spin populations come from the DFT code's own form of intrinsic atomic orbitals, and bond orders are Wiberg–Mayer indices in similar orbitals.", "spin_orbit_coupling": "Its shift is that of self-consistent two-component PBE0, in a triple-zeta basis with spin–orbit core potentials on heavy atoms. A light degenerate radical has its first-order lowering instead, and a free F, Cl or Br atom has its hydride's shift plus that lowering (an atom's from the DFT code's built-in PBE atom)."}, "check_against_measurements": "This reaction counts as unchecked, as the check had too few cases like it. On 36 measured main-group bond enthalpies (nearly all to H, halogens or alkyls, and none of them to Ga or In), ωB97M-V is off by a mean of 10 kJ/mol (3.1%), and passes the marks that were set beforehand.", "check_of_the_search": "Of 139 random reactions that were searched again, with 2.5 times the effort and other random starts, 0 of 263 species and 2 of 32 saddles came out over 4 kJ/mol lower. The largest fall in a barrier was 41 kJ/mol (13%). The reaction enthalpies moved by a mean of 0.1 kJ/mol (0.04%). That leaves out 1 whose repeat hadn't ended.", "products_less_reactants": {"enthalpy_at_298_K_kJ_per_mol": {"ωB97M-V": 223.6, "PBE0-D3(BJ)": 215.9, "r²SCAN-D4": 213.6, "ωB97M(2)": 236.4, "CCSD(T)": 236.7}, "agreement": "The 5 values agree on its sign. They span 23 kJ/mol, or 10% of ωB97M-V's.", "its_parts_kJ_per_mol": {"ωB97M-V electronic energy": 249.2, "spin–orbit shift": -10.1, "PBE0-D3(BJ) zero-point energy": -20.1, "heating to 298 K": 4.6}, "PBE0-D3(BJ)_entropy_at_298_K_J_per_mol_K": 175, "ωB97M-V_Gibbs_energy_at_1_bar_kJ_per_mol": {"298 K": 171, "500 K": 135, "700 K": 100}, "D3(BJ)_dispersion's_part_of_PBE0's_value_kJ_per_mol": 8.0}, "the_broken_bond_in_PBE0-D3(BJ)": {"ligand": "OEt", "distances_Å": {"Bi–O": 2.063}, "bond_order": 0.77, "relaxed_force_constant_N_per_m": 272, "ligand's_intrinsic_charge_e": -0.47, "ligand's_Bader_charge_e": -0.58, "electronic_energy_to_part_the_unrelaxed_fragments_kJ_per_mol": 250, "their_relaxation_afterwards_kJ_per_mol": {"the rest": 0, "the ligand": -9}}, "ceilings_on_the_rate": {"method": "A rough ceiling, as no path was searched: the equilibrium constant, times the rate at which the two products would rejoin if every collision of hard spheres 5 Å across did so, and at most kT/h. A barrier to rejoining, a change of spin or the need to line up makes the real rate lower, perhaps by powers of ten. It's the forward rate alone, in the high-pressure limit, so a small molecule at a reactor's pressure can be far slower, and a surface far faster. The rates aren't checked against measurements, and an error of 10 kJ/mol changes one 8-fold at 300 °C. The methods share their entropies, whose error can be tenfold too, and isn't in the spread.", "200 °C": {"log10_of_the_rate_per_s": {"ωB97M-V": -5.7, "PBE0-D3(BJ)": -4.8, "r²SCAN-D4": -4.6, "ωB97M(2)": -7.1, "CCSD(T)": -7.1}, "spread_across_methods_in_powers_of_ten": 2.6, "in_ωB97M-V": {"set_by": "the products' parting", "ΔH_kJ_per_mol": 223, "log10_of_the_prefactor_of_exp(−ΔH/RT)_per_s": 19.0}}, "300 °C": {"log10_of_the_rate_per_s": {"ωB97M-V": -1.4, "PBE0-D3(BJ)": -0.7, "r²SCAN-D4": -0.5, "ωB97M(2)": -2.6, "CCSD(T)": -2.6}, "spread_across_methods_in_powers_of_ten": 2.1, "in_ωB97M-V": {"set_by": "the products' parting", "ΔH_kJ_per_mol": 223, "log10_of_the_prefactor_of_exp(−ΔH/RT)_per_s": 18.9}}, "400 °C": {"log10_of_the_rate_per_s": {"ωB97M-V": 1.6, "PBE0-D3(BJ)": 2.2, "r²SCAN-D4": 2.4, "ωB97M(2)": 0.6, "CCSD(T)": 0.6}, "spread_across_methods_in_powers_of_ten": 1.8, "in_ωB97M-V": {"set_by": "the products' parting", "ΔH_kJ_per_mol": 222, "log10_of_the_prefactor_of_exp(−ΔH/RT)_per_s": 18.8}}}, "species": [{"species": "BiH2(OEt)", "name": "ethoxodihydridobismuth", "formula": "C2H7BiO", "spin": "singlet", "starts_relaxed": {"by the learned potential": 32, "by DFT, until clearly higher": 3}, "in_PBE0-D3(BJ)": {"bonds_to_the_centre": [{"ligand": "H", "count": 2, "distances_Å": {"Bi–H": 1.802}, "bond_order": 0.95, "relaxed_force_constant_N_per_m": 187, "ligand's_intrinsic_charge_e": -0.13}, {"ligand": "OEt", "count": 1, "distances_Å": {"Bi–O": 2.063}, "bond_order": 0.77, "relaxed_force_constant_N_per_m": 272, "ligand's_intrinsic_charge_e": -0.47}], "angles_degrees": {"H–Bi–H": [89], "H–Bi–O": [94]}, "centre's_charge_e": {"intrinsic": 0.73, "Bader": 1.2}, "dipole_moment_D": 1.47, "highest_filled_level_eV": -7.41, "orbital_gap_eV": 6.22, "zero_point_energy_kJ_per_mol": 215.7, "entropy_at_298_K_J_per_mol_K": 347, "strongest_harmonic_infrared_bands_[cm⁻¹,km/mol]": [[575, 90], [1095, 65], [1138, 121], [1782, 500], [2970, 42]], "atoms_Å": "Bi 0.000 0.000 0.000; H -1.561 0.733 0.521; H 0.857 1.131 1.111; C -0.451 -2.494 3.519; C -0.459 -1.226 2.698; O -0.083 -1.535 1.376; H -0.740 -2.282 4.551; H 0.544 -2.941 3.523; H -1.152 -3.221 3.106; H 0.233 -0.491 3.135; H -1.460 -0.770 2.719"}}, {"species": "BiH2", "name": "bismuth dihydride", "formula": "H2Bi", "spin": "doublet", "⟨S²⟩_in_ωB97M-V": 0.753, "starts_relaxed": {"by the learned potential": 8, "by DFT, until clearly higher": 3}, "in_PBE0-D3(BJ)": {"bonds_to_the_centre": [{"ligand": "H", "count": 2, "distances_Å": {"Bi–H": 1.788}, "bond_order": 0.99, "relaxed_force_constant_N_per_m": 197, "ligand's_intrinsic_charge_e": -0.09}], "angles_degrees": {"H–Bi–H": [90]}, "centre's_charge_e": {"intrinsic": 0.19, "Bader": 0.57}, "centre's_intrinsic_spin_population": 1.06, "dipole_moment_D": 0.89, "highest_filled_level_eV": -6.08, "orbital_gap_eV": 3.09, "zero_point_energy_kJ_per_mol": 26.5, "entropy_at_298_K_J_per_mol_K": 243, "strongest_harmonic_infrared_bands_[cm⁻¹,km/mol]": [[773, 23], [1827, 461]], "atoms_Å": "Bi 0.000 0.000 0.000; H -1.733 -0.134 -0.418; H 0.311 -1.560 -0.816"}}, {"species": "OEt", "name": "ethoxyl radical", "formula": "C2H5O", "smiles": "CC[O]", "spin": "doublet", "⟨S²⟩_in_ωB97M-V": 0.754}], "run_times": ["search over shapes, conformers and spins, with the learned potential OrbMol-v2, 3 runs (3 to 11 atoms): 12 to 56 s each on 4 vCPUs (AMD EPYC).", "PBE0-D3(BJ) relaxations and vibrations, in the DFT code, 3 runs (3 to 11 atoms): 45 to 239 s each on 4 vCPUs (AMD EPYC).", "single points in four functionals, with PBE0's charges and bond orders, in the DFT code, 3 runs (3 to 11 atoms): 31 to 103 s each on 4 vCPUs (AMD EPYC).", "PBE0 single points without and with spin–orbit coupling, in the DFT code, 3 runs (3 to 11 atoms): 5 to 19 s each on 4 vCPUs (AMD EPYC).", "CCSD(T) in a triple-zeta basis, and MP2 in a quadruple-zeta one, in the DFT code (11 atoms): 33 s on 16 vCPUs (AMD EPYC).", "CCSD(T) in a triple-zeta basis, and MP2 in a quadruple-zeta one, in the DFT code (3 atoms): 8 s on 4 vCPUs (AMD EPYC).", "CCSD(T) in a triple-zeta basis, and MP2 in a quadruple-zeta one, in the DFT code (8 atoms): 27 s on 8 vCPUs (AMD EPYC).", "PBE0-D3(BJ) single points of the two unrelaxed fragments, in the DFT code (8 atoms): 10 s on 4 vCPUs (AMD EPYC)."]}